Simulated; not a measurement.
{"formula": "UPtSn", "space_group": "F-43m", "property": "Mössbauer parameters", "of": {"nucleus": "119Sn"}, "method": {"name": "r²SCAN", "program": "dft", "known_error": "In our tests its isomer shifts missed 27 measured ones by 0.12 mm/s on average, and its splittings were typically a quarter off, and too large for tin(II)."}, "notes": ["The parameters are for atoms at rest. Velocities are for the γ ray of 23.87 keV. The splitting has the sign of eQVzz, for the excited level's tabulated quadrupole moment Q of −132 mb (Stone, IAEA, INDC(NDS)-0833, 2021).", "The hyperfine field rests on the calculated magnetic order, leaves out its orbital and dipolar parts, and isn't given as a value. At Sb in Pd₂MnSb it was 15% too large (Phys. Rev. C 13, OSTI 7362589).", "The isomer shift is against CaSnO₃ or SnO₂, from the density at the nucleus by a straight line that is fitted to the measured shifts of 27 sites. How well it ranks similar crystals hasn't been tested.", "Spin–orbit coupling is left out, which can move the gradients at and beside U, Pt and Sn. In our tests it moved some heavy elements' by next to nothing, and Bi's in Bi₂Se₃ by over half.", "The gradients are those of the magnetic state, whose order, uneven filling of the orbitals or slight distortion can give a site a gradient or an asymmetry that the structure's symmetry forbids.", "The remaining notes are on the crystal's structure and ground state.", "A partly filled 5f shell has several states in r²SCAN, and a calculation can end in one that is up to 0.1 eV per atom above the lowest, with another gap and another ranking of the magnetic orders. In our tests, r²SCAN's volumes for metals with moments on uranium ran from 4% too small to 7% too large.", "DFT can miss strong correlation in the 5f bands of uranium, so the real states at the Fermi level may be quite different.", "r²SCAN can give a metal moments that are too large, or that the real one lacks, and can choose the wrong order."], "caution": "The crystal's structure or ground state is in some doubt; see the notes after the results.", "structure": {"cell": {"a": 6.665}, "sites": [["U", "4a", 0, 0, 0], ["Pt", "4c", 0.25, 0.25, 0.25], ["Sn", "4b", 0.5, 0.5, 0.5]], "relaxed_in": "r²SCAN", "starting_structure": "a measured one from the Crystallography Open Database"}, "values": {"sites": {"Sn": {"isomer_shift_mm_per_s": 1.78, "quadrupole_splitting_mm_per_s": 0.0, "Vzz_1e21_V_per_m2": -0.041, "asymmetry": 0, "Vzz_axis": "along ⟨100⟩", "contact_hyperfine_field_T": null}}}, "ground_state": {"method": "r²SCAN", "program": "dft", "energy_above_hull_meV_per_atom": 0, "magnetic_order": "antiferromagnetic"}, "notes_on_the_results": {"notes": ["At Sn the calculation gives a contact hyperfine field of zero.", "By Löwdin's projections, Sn's valence shell holds 1.34 s and 2.84 p electrons, of which the p orbital along the axis of Vzz holds 0.94 electrons, and the two across it 0.95 each on average. These counts move charge from anions to cations, so they compare only between sites with like neighbours, and to about 0.03 electron. In our tests an imbalance of under 0.2 electron followed the gradient poorly. In a few test crystals an s electron was worth about +3.6 mm/s of shift, and a p electron −0.4.", "The structure's symmetry would allow no gradient at Sn, but the magnetic order, or a distortion too slight to be shown, breaks that symmetry.", "The remaining notes are on the crystal's structure and ground state.", "The ground state's moments on uranium are the spins alone, without the orbital moments that spin–orbit coupling brings. The real moments on uranium, and their order, may be quite different, and in many such metals they vanish.", "In its magnetic order, a distortion strains the crystal by up to 0.3%, which is averaged out in the structure that is given.", "Spin–orbit coupling takes the ground state's density of states at the Fermi level from 0.31 to 0.00 per eV per atom."]}, "run_times": {"this_property": ["r²SCAN single point with electric field gradients, 2 runs (12 atoms, spin-polarised): 45 s (288 k-points) and 1.7 min (800 k-points) on 16 vCPUs (AMD EPYC).", "r²SCAN single point (12 atoms, 288 k-points, spin-polarised): 54 s on 16 vCPUs (AMD EPYC).", "Together these used 54 vCPU-minutes."]}}